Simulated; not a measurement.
{"formula": "Sr3In3Al2", "space_group": "C2/m", "property": "Bader charges", "method": {"name": "r²SCAN, with Bader's analysis of the density", "program": "our DFT code", "known_error": "In our tests on over 100 crystals, our DFT code's and VASP's mean charges of an element differed by 0.01 e in the median, and by about 0.3 e at most, in perchlorates, where our DFT code's match a calculation with all the electrons."}, "notes": ["Sites are numbered by element in the order of the structure's list, and are given only where an element's atoms differ by 0.05 e or more.", "A Bader charge is not an oxidation state: in a salt it's usually smaller, and in an alloy it also counts how the atoms share the space.", "Our own script averages the atoms' charges, and gives any maximum of the density on a bond between two like atoms of a non-metal or metalloid to those atoms.", "Electrons between the atoms, as in an electride, count as an atom's unless the density has a maximum there."], "values": {"mean_charges_e": {"Sr": 1.31, "In": -1.07, "Al": -0.36}, "charges_of_unlike_sites_e": {"In1": -1.13, "In2": -1.04}, "mean_basin_volumes_Å3": {"Sr": 22.2, "In": 41.6, "Al": 26.4}}, "structure": {"cell": {"a": 19.21, "b": 4.301, "c": 5.981, "beta": 98.71}, "sites": [["Sr", "2a", 0, 0, 0], ["Sr", "4i", 0.1502, 0, 0.571], ["In", "2d", 0, 0.5, 0.5], ["In", "4i", 0.36, 0, 0.9318], ["Al", "4i", 0.2362, 0, 0.1334]], "relaxed_in": "r²SCAN", "starting_structure": "a calculated one from the Alexandria database"}, "ground_state": {"method": "r²SCAN", "program": "our DFT code", "energy_above_hull_meV_per_atom": 107, "magnetic_order": "none"}, "notes_on_the_results": {"notes": ["The remaining notes are on the crystal's structure and ground state.", "Another structure of this formula, one from Alexandria in space group Cmcm, lies 107 meV per atom below the crystal."]}, "run_times": {"this_property": ["Our DFT code, r²SCAN single point with Bader charges (8 atoms, 384 k-points): 11 s on 16 vCPUs (Intel Xeon)."]}}